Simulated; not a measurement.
{"formula": "GaAs", "space_group": "F-43m", "property": "point defect", "of": {"defect": "Pt on Ga's site"}, "method": {"name": "DD-RSH-CAM supercell at one k-point, with the atoms relaxed from where r²SCAN left them after a search in PBEsol, and corrected for its size, with r²SCAN's changes of energy in a larger supercell of 128 atoms", "program": "VASP 6.6.1, with our DFT code for the band gap and the permittivities, and pydefect 0.10.1 for the correction", "known_error": "Only four levels of V to Ni in semiconductors were checked, which were 0.5 eV from measured ones on average and up to 1.2; those tests had no larger supercell, no relaxation in the hybrid and no 4d or 5d guest. This method failed a later check on impurities of many sorts, though it would have passed without the cases in Ge. It missed 6 of 24 measured levels, and we allowed at most a fifth. With each missed one put at a band edge, it was off by 19% of the gap on average, and a guess of mid-gap by 28%. That leaves out 82 more, which it hadn't settled or hadn't been run for. Of the 17 in hosts other than Ge it missed 3, and was off by 14%, against that guess's 25%."}, "notes": ["Each charge's spin was chosen at a k-point that splits degenerate levels, and in PBEsol unless another came close there, so a higher one may be the true one. Only the nearest neighbours are listed, so longer bonds may be left out.", "Spin–orbit coupling is left out, though it is strong in the 5d shell of Pt, so any level or spin that involves that shell is less sure."], "caution": "Some of these results are doubtful; see the notes after them.", "structure": {"cell": {"a": 5.666}, "sites": [["Ga", "4a", 0, 0, 0], ["As", "4c", 0.25, 0.25, 0.25]], "relaxed_in": "r²SCAN", "starting_structure": "a measured one from the Crystallography Open Database"}, "values": {"host_band_gap_eV": 1.53, "stable_charges": [1, 0, -1, -2], "transition_levels": [{"charges": "+1/0", "above_valence_band_eV": 0.49, "below_conduction_band_eV": 1.04}, {"charges": "0/-1", "above_valence_band_eV": 0.79, "below_conduction_band_eV": 0.74}, {"charges": "-1/-2", "above_valence_band_eV": 1.28, "below_conduction_band_eV": 0.24}], "capture_of_a_carrier": {"charge_before": -1, "captures": "hole", "zero_phonon_line_eV": 0.79, "relaxation_energy_eV": 0.21, "mean_phonon_energy_meV": 21, "huang_rhys_factor": 9.8, "classical_barrier_to_nonradiative_capture_eV": 0.42, "emission_peak_if_radiative_eV": 0.59, "emission_width_at_300_K_eV": 0.25}}, "ground_state": {"method": "r²SCAN", "program": "our DFT code", "energy_above_hull_meV_per_atom": 0, "magnetic_order": "none"}, "notes_on_the_results": {"notes": ["Charges from +3 to −3 were calculated, in a supercell of 54 atoms whose images lie 12.0 Å apart. There, at one mean-value k-point, away from Γ, VASP relaxed 26 defect structures with PBEsol, and then, with r²SCAN, the best at each charge that the defect held. A relaxation stops, often at its first step in the second functional, once it is predicted to gain under 4 meV more in the first or 8 meV in the second, and that gain is counted. One that runs out of steps may have up to 50 meV left. The size correction (after Kumagai and Oba) uses a static permittivity of 13.6.", "VASP then relaxed the perfect cell and seven of the defect's structures in DD-RSH-CAM, on the same lattice. The perfect cell's atoms hardly moved. The valence-band top is the perfect cell's highest level, moved by r²SCAN's step from its k-point to the true top, and the gap of 1.5 eV is DD-RSH-CAM's by our DFT code. DD-RSH-CAM's share of exact exchange falls from 100% at short range to 9% at long range, which is the inverse of the crystal's electronic permittivity, and is half way between at 0.4 Å.", "With r²SCAN, VASP also relaxed the states that are stable or nearly so in a larger supercell, of 128 atoms whose images lie 16.0 Å apart, and corrected them likewise. That changed their energies by +0.10 eV at +1, +0.17 eV at 0, +0.19 eV at −1 and +0.07 eV at −2. DD-RSH-CAM wasn't run in that cell, and its energies at those charges are given the same changes. A still larger cell might move a level by up to as much again, either way.", "As the Fermi level rises through the gap, the defect's charge goes from +1 to 0, then −1, then −2. (+1/0) lies 0.49 eV above the valence-band top and 1.04 eV below the conduction-band bottom. (0/−1) lies 0.79 eV above the valence-band top and 0.74 eV below the conduction-band bottom. (−1/−2) lies 1.28 eV above the valence-band top and 0.24 eV below the conduction-band bottom.", "Counting from the valence-band top, the study from r²SCAN's energies, in HSE06's gap of 1.4 eV, has (+1/0) at 0.41 eV; (0/−1) at 0.73 eV; (−1/−2) at 1.18 eV. That puts (+1/0) 0.94 eV, (0/−1) 0.62 eV and (−1/−2) 0.17 eV below HSE06's conduction-band bottom. Not all of that study's levels are settled.", "At a charge of +1, it has 4 As at 2.38 to 2.43 Å, where Ga had 4 As at 2.45 Å. At a charge of 0, with one unpaired electron and 49% of the atoms' spin on one Pt, it has 4 As at 2.41 Å, where Ga had 4 As at 2.45 Å. At a charge of −1, it has 4 As at 2.37 to 2.41 Å, where Ga had 4 As at 2.45 Å. At a charge of −2, with one unpaired electron and 52% of the atoms' spin on one Pt, it has 4 As at 2.39 Å, where Ga had 4 As at 2.45 Å.", "The defect's own relaxation in DD-RSH-CAM gained 0.04 eV at +3, 0.02 eV at +2, 0.01 eV at +1, 0.01 eV at 0, 0.01 eV at −1, 0.01 eV at −2 and 0.01 eV at −3.", "At a charge of −1 the defect can capture a hole from the valence-band top, which frees 0.79 eV. The atoms then move, by 3.7 amu^½ Å in mass-weighted distance, and give 0.21 eV to phonons, so the emission peaks at 0.59 eV. Of that relaxation, 0.02 eV is the correction for the cell's size, mostly for the ions' polarisation beyond it. The motion and its forces are only those within the cell. By the forces that set off that motion, the phonons' mean energy is 21 meV, and so the Huang–Rhys factor is 9.8. That makes the band 0.15 eV wide at half its height in the cold, and 0.25 eV at 300 K. The two states' parabolas cross 0.42 eV up, which is the classical barrier to capture without light. Any error in DD-RSH-CAM's gap passes into these energies. Stiff modes rule the phonons' mean energy, so the Huang–Rhys factor is a lower bound. This isn't the light of a transition within Pt's own d or f shells, which wasn't calculated. This hybrid's light wasn't checked against measurement.", "Where Pt has a partly filled d or f shell, its levels are less sure, since its starting structures and spins come from semilocal functionals, and a hybrid too can misplace such a shell. That near the conduction-band bottom, and at so high a charge, (−1/−2) may not lie in the gap at all, given the error of the correction for the cell's size.", "In r²SCAN another spin lay about as low at a charge of −1. The hybrid may not have been run with that spin, so such a charge may be more stable than it seems here.", "The functionals r²SCAN, HSE06 and DD-RSH-CAM agree that this defect can turn positive (a donor level) or negative (an acceptor level), and that it is stable at a charge of +1, 0, −1 and −2. A level counts here however deep it is, and needn't dope the crystal. Further charges may be stable in r²SCAN. Of the levels that can be compared, (−1/−2) differs most: r²SCAN, HSE06 and DD-RSH-CAM put it 87%, 93% and 84% of the way up their gaps, and differ by 9% of the gap. Levels that aren't settled in r²SCAN are left out of this comparison, and the functionals may differ more on those. These results aren't independent: each hybrid starts from r²SCAN's structures and spins and tries no other charge, and r²SCAN takes HSE06's band edges.", "Across a series of dopants on Ga's site in this crystal, r²SCAN, HSE06 and DD-RSH-CAM mostly agree on the trend of the levels that all three give as values. Among 19 dopants, 142 pairs of those levels have the same charges and lie at least 5% of the gap apart in some functional, and all three put 128 of these pairs in the same order. That leaves out any level that one of them doesn't settle, on which they may agree less. On whether a dopant can turn positive, negative, both or neither anywhere in the gap, they agree for 26 of the 29 whose stable charges all three give.", "The remaining notes are on the crystal's structure and ground state.", "At its size, the gap in r²SCAN is typically 20 to 40% too narrow, by our tests, and can be under half the real one."]}, "run_times": {"this_property": ["Our DFT code, r²SCAN DFPT permittivity and Born charges with their ground state (2 atoms, 8×8×8 k-mesh, further k-points of its own for the field's response): 8 s on 4 vCPUs (Intel Xeon).", "Our DFT code, RPA@r²SCAN dielectric matrix at one q-point with its ground state (2 atoms, 2×2×2 k-mesh, 408 empty bands, 150 eV screening cutoff): 3 s on 4 vCPUs (Intel Xeon).", "Our DFT code, DD-RSH-CAM single point (2 atoms, 7×7×7 k-mesh): 7 s on 16 vCPUs (Intel Xeon).", "Our DFT code, DD-RSH-CAM's screened stand-in single point with band energies (2 atoms, 7×7×7 k-mesh, bands at 1 k-point): 9 s on 16 vCPUs (Intel Xeon).", "Our DFT code, r²SCAN single point (2 atoms, 6×6×6 k-mesh): 3 s on 4 vCPUs (AMD EPYC).", "Our DFT code, HSE06 single point with band energies (2 atoms, 7×7×7 k-mesh, bands at 1 k-point): 8 s on 16 vCPUs (AMD EPYC).", "Our DFT code, r²SCAN single point with band energies (2 atoms, 7×7×7 k-mesh, bands at 4 k-points): 4 s on 4 vCPUs (AMD EPYC).", "Our DFT code, r²SCAN DFPT Γ-point phonons, permittivity and Born charges with their ground state (2 atoms, 8×8×8 k-mesh, further k-points of its own for the field's response): 16 s on 4 vCPUs (Intel Xeon).", "pydefect, finite-size charge corrections, 40 runs: 2 to 4 s each on 4 vCPUs, summing to 92 s.", "Its runs, timed or not, include those on the perfect crystal, and the semilocal search for the defect's structures."]}}